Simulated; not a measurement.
{"formula": "BaGeO3", "space_group": "C2/c", "property": "point defect", "of": {"defect": "interstitial Ge"}, "method": {"name": "HSE06 supercell at one k-point, with the atoms held where r²SCAN left them after a search in PBEsol, and corrected for its size", "program": "VASP 6.6.1, with our DFT code for the band gap and the permittivities, and pydefect 0.10.1 for the correction"}, "notes": ["Charges from +4 to −4 were calculated, in a supercell of 90 atoms whose images lie 11.7 Å apart. There, at one mean-value k-point, away from Γ, VASP relaxed 30 defect structures with PBEsol, and then, with r²SCAN, the best at each charge that the defect held. A relaxation stops, often at its first step in the second functional, once it is predicted to gain under 4 meV more in the first or 8 meV in the second, and that gain is counted. One that runs out of steps may have up to 50 meV left. The size correction (after Kumagai and Oba) uses a static permittivity of 7.2 to 8.8 by axis.", "Each charge's spin was chosen at a k-point that splits degenerate levels, and in PBEsol unless another came close there, so a higher one may be the true one. Only its likeliest places were calculated, so a lower one may have been missed. Only the nearest neighbours are listed, so longer bonds may be left out.", "The remaining notes are on the crystal's structure and ground state.", "The gap in r²SCAN is typically 20 to 30% too narrow, by our tests."], "caution": "Some of these results are doubtful; see the notes after them.", "values": {"host_band_gap_eV": 5.42, "stable_charges": [4, 2, 1, 0, -2, -3], "further_charges_may_be_stable": true, "transition_levels": [{"charges": "+4/+2", "above_valence_band_eV": 1.45, "below_conduction_band_eV": 3.97}, {"charges": "+2/+1", "above_valence_band_eV": 3.98, "below_conduction_band_eV": 1.44}, {"charges": "+1/0", "above_valence_band_eV": 4.07, "below_conduction_band_eV": 1.35}, {"charges": "0/-2", "above_valence_band_eV": 4.67, "below_conduction_band_eV": 0.74}, {"charges": "-2/-3", "above_valence_band_eV": 4.75, "below_conduction_band_eV": 0.67}]}, "structure": {"cell": {"a": 13.221, "b": 7.651, "c": 11.681, "beta": 111.69}, "sites": [["Ba", "4c", 0.25, 0.25, 0], ["Ba", "8f", 0.0869, 0.2404, 0.4993], ["Ge", "4e", 0, 0.8319, 0.25], ["Ge", "8f", 0.1243, 0.4577, 0.2468], ["O", "4e", 0, 0.3635, 0.25], ["O", "8f", 0.0479, 0.069, 0.8919], ["O", "8f", 0.1093, 0.3078, 0.7484], ["O", "8f", 0.1253, 0.409, 0.1037], ["O", "8f", 0.2212, 0.4085, 0.3885]], "relaxed_in": "r²SCAN", "starting_structure": "a calculated one from the Alexandria database"}, "ground_state": {"method": "r²SCAN", "program": "our DFT code", "energy_above_hull_meV_per_atom": 0, "magnetic_order": "none"}, "notes_on_the_results": {"notes": ["VASP then ran HSE06 on nine of the defect's structures and on the perfect cell, with the atoms held. Those are the states that were stable in r²SCAN or might become so, and the hybrid hasn't tested any other charge. The valence-band top is the perfect cell's highest level, moved by r²SCAN's step from its k-point to the true top, and the gap of 5.4 eV is HSE06's by our DFT code.", "As the Fermi level rises through the gap, the defect's charge goes from +4 to +2, then +1, then 0, then −2, then −3. (+4/+2) lies 1.45 eV above the valence-band top and 3.97 eV below the conduction-band bottom. It takes more than one electron at once (negative U), and there the charge +3 lies 0.73 eV higher. (+2/+1) lies 3.98 eV above the valence-band top and 1.44 eV below the conduction-band bottom. (+1/0) lies 4.07 eV above the valence-band top and 1.35 eV below the conduction-band bottom. (0/−2) lies 4.67 eV above the valence-band top and 0.74 eV below the conduction-band bottom. It takes more than one electron at once, but there the charge −1 lies 0.07 eV higher, so near that a negative U isn't shown. (−2/−3) lies 4.75 eV above the valence-band top and 0.67 eV below the conduction-band bottom.", "Counting from the valence-band top, the study from r²SCAN's energies, in the same gap, has (+4/+2) at 1.34 eV; (+2/+1) at 3.89 eV; (+1/0) at 3.95 eV; (0/−2) at 4.56 eV; (−2/−3) at 4.70 eV.", "At a charge of +2, it has 3 O at 1.98 Å, and 3 O atoms have moved 0.8 to 0.9 Å towards it. At a charge of +1, with one unpaired electron and 67% of the atoms' spin on one Ge, it has 2 O at 2.00 to 2.04 Å, and 2 O atoms have moved 0.7 to 0.8 Å towards it. At a charge of 0, it has 1 O at 1.79 Å, and one O atom has moved 0.9 Å away from it. At a charge of +4, it has 4 O at 1.77 to 1.81 Å, and 3 O atoms have moved 0.7 to 0.8 Å towards it. At a charge of −2, it has 3 Ge at 2.49 to 2.64 Å and 1 O at 2.54 Å.", "At a charge of 0, HSE06 leaves a force of 1.0 eV/Å, net of any in the perfect cell, on an atom, so that state might gain up to some tenths of an eV by relaxing.", "The charge +1 is stable by only 0.05 eV, which is within this method's error, so it may not be stable at all. HSE06 often makes so wide a gap too narrow, by a few tenths of an eV or, in the widest, by over 2 eV, so levels may lie further from one edge or both than is given, and one just inside the true gap may be missed."], "on_the_method": {"known_error": "This sort of defect wasn't checked systematically, but donors' levels deeper than 0.1 eV were 0.3 eV from measured ones on average, and anion vacancies' 0.5 eV."}}, "run_times": {"this_property": ["Our DFT code, r²SCAN single point (30 atoms, 18 k-points): 13 s on 4 vCPUs (AMD EPYC).", "Our DFT code, HSE06 single point with band energies (30 atoms, 15 k-points, bands at 1 k-point): 3.1 min on 16 vCPUs (AMD EPYC).", "Our DFT code, r²SCAN single point with band energies (30 atoms, 42 k-points, bands at 4 k-points): 9 s on 16 vCPUs (AMD EPYC).", "Our DFT code, r²SCAN DFPT Γ-point phonons, permittivity and Born charges with their ground state (30 atoms, 18 k-points, further k-points of its own for the field's response): 1.8 min on 16 vCPUs (AMD EPYC).", "pydefect, finite-size charge corrections, 41 runs: 2 to 3 s each on 4 vCPUs (AMD EPYC), summing to 1.7 min.", "Its runs, timed or not, include those on the perfect crystal, and the semilocal search for the defect's structures."]}}